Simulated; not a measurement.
{"formula": "CaTa2O6", "space_group": "Pnma", "property": "relaxed structure and ground state", "method": {"name": "revPBE+D3", "program": "dft", "in_general": "The crystal is relaxed with density functional theory in a plane-wave PAW code, using revPBE+D3, with spin. That is revPBE, a GGA functional, with the D3(BJ) correction for dispersion forces. DFT starts from a learned potential's guess (PET-MAD or PET-OMat) where that lies near the starting structure, and from the starting structure too where the guess goes far. A few collinear magnetic orders are tried wherever a moment survives, and the relaxation keeps the starting symmetry unless such an order lowers it. All this is at 0 K, for perfectly ordered crystals, without zero-point energy, spin–orbit coupling or a Hubbard U."}, "values": {"volume_Å3_per_atom": 12.48, "density_g_per_cm3": 7.36, "formation_energy_eV_per_atom": -2.949, "band_gap_eV": 3.69, "least_direct_gap_eV": 3.69, "magnetic_order": "none"}, "structure": {"cell": {"a": 11.117, "b": 7.527, "c": 5.37}, "sites": [["Ca", "4c", 0.0413, 0.25, 0.0421], ["Ta", "8d", 0.1413, 0.5059, 0.5381], ["O", "4c", 0.1459, 0.25, 0.4479], ["O", "4c", 0.3778, 0.25, 0.1677], ["O", "8d", 0.025, 0.5424, 0.2698], ["O", "8d", 0.2115, 0.062, 0.873]], "relaxed_in": "revPBE+D3", "starting_structure": "a measured one from the Crystallography Open Database", "before_relaxation": {"space_group": "Pnma", "cell": {"a": 11.068, "b": 7.505, "c": 5.378}, "sites": [["Ca", "4c", 0.042, 0.25, 0.04], ["Ta", "8d", 0.1412, 0.5056, 0.5376], ["O", "4c", 0.146, 0.25, 0.467], ["O", "4c", 0.378, 0.25, 0.162], ["O", "8d", 0.024, 0.535, 0.275], ["O", "8d", 0.213, 0.049, 0.883]]}}, "measured": ["Measured at an unlisted temperature: a = 11.068 Å, b = 7.505 Å and c = 5.378 Å (Acta Chemica Scandinavica, 1963; COD 9012587). The relaxed volume is 0.6% larger. In the measured cell, the relaxed fractional coordinates put every atom within 0.12 Å of its measured place."], "notes_on_the_results": {"notes": ["Relaxed CaTa₂O₆: space group Pnma, 36 atoms in the primitive cell, 12.48 Å³ per atom, 7.36 g/cm³", "Neighbours: Ca has 8 O at 2.39 to 2.53 Å. Ta has 6 O at 1.91 to 2.15 Å [TaO₆ octahedron, uneven bonds, angles 79 to 101°]. O1 has 2 Ta at 1.99 Å (152° apart) and 1 Ca at 2.47 Å. O2 has 2 Ta at 1.98 Å (137° apart) and 1 Ca at 2.39 Å. O3 has 2 Ta at 1.96 and 2.15 Å (101° apart) and 2 Ca at 2.41 and 2.52 Å. O4 has 2 Ta at 1.91 and 2.03 Å (133° apart) and 1 Ca at 2.53 Å. The shortest Ta–Ta distance is 3.17 Å, Ca–Ta 3.47 Å and Ca–Ca 3.90 Å.", "Formation energy: −2.949 eV per atom, from fcc Ca (space group Fm-3m), bcc Ta (space group Im-3m) and O₂ molecules.", "Magnetism: no moments survive from a start with parallel spins.", "Band gap (revPBE+D3): 3.69 eV, direct, at Γ. The valence bands are as high at a point near k = (0.06, 0.29, 0.03), to within 0.01 eV. Here k is in the reciprocal axes of the conventional cell."]}, "run_times": {"this_calculation": ["The learned potential PET-MAD, first guess at the structure, which DFT may not use (36 atoms): 13 s on 4 vCPUs (AMD EPYC).", "revPBE+D3 single point, 2 runs (36 atoms): 16 s (96 k-points) and 51 s (24 k-points, spin-polarised) on 4 vCPUs.", "revPBE+D3 relaxation (36 atoms, 24 k-points, 7 steps): 41 s on 16 vCPUs (AMD EPYC).", "revPBE+D3 single point with band energies (36 atoms, 24 k-points, bands at 57 k-points): 14 s on 16 vCPUs (AMD EPYC).", "revPBE+D3 single point with band energies (36 atoms, 24 k-points, bands at 11 k-points): 32 s on 4 vCPUs (Intel Xeon).", "s-dftd3, D3 dispersion energies at several volumes (36 atoms): 1 s on 4 vCPUs (AMD EPYC).", "Together these used 22 vCPU-minutes."]}}